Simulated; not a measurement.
{"formula": "MgCd3Se4", "space_group": "P-43m", "property": "point defect", "of": {"defect": "Ni on Mg's site"}, "method": {"name": "r²SCAN+rVV10 supercell at one k-point, searched from several starting structures in PBEsol, corrected for its size, and set against HSE06's band edges", "program": "VASP 6.6.1, with our DFT code for the band edges and the permittivity, and pydefect 0.10.1 for the correction", "known_error": "Twenty-nine levels of Ti to Cu, nearly all in tetrahedral semiconductors, were 0.2 eV from measured ones on average, but both in gaps of over 3.5 eV were 0.8 too high; formation energies were 0.5 eV off for Schottky and Frenkel pairs, nearly all in halides, and a like calculation of neutral oxygen vacancies was 0.8 eV off."}, "notes": ["Charges from +4 to −2 were calculated, in a supercell of 48 atoms whose images lie 10.5 Å apart. There, at one mean-value k-point, away from Γ, VASP relaxed 29 defect structures with PBEsol, and then, with r²SCAN+rVV10, the best at each charge that the defect held. A relaxation stops, often at its first step in the second functional, once it is predicted to gain under 4 meV more in the first or 8 meV in the second, and that gain is counted. One that runs out of steps may have up to 50 meV left. The size correction (after Kumagai and Oba) uses a static permittivity of 8.8.", "Where Ni has a partly filled d or f shell, its levels are less sure, since r²SCAN misplaces such a shell.", "The remaining notes are on the crystal's structure and ground state.", "The gap in r²SCAN+rVV10 is typically 20 to 30% too narrow, by our tests."], "caution": "Some of these results are doubtful; see the notes after them.", "values": {"host_band_gap_eV": 2.04, "stable_charges": [1, 0, -1], "transition_levels": [{"charges": "+1/0", "above_valence_band_eV": 0.36, "below_conduction_band_eV": 1.68}, {"charges": "0/-1", "above_valence_band_eV": 1.99, "below_conduction_band_eV": 0.05}], "formation_energy_with_fermi_level_at_valence_band_top_eV": {"+2": 0.64, "+1": 0.28, "0": 0.63, "-1": 2.62}, "formation_energy_with_fermi_level_in_mid_gap_eV": 0.63, "growth_for_these_energies": {"favours_the_defect": "most", "chemical_potentials_from_elements_at_0_K_eV": {"Ni": 0.0, "Mg": -2.23}, "in_equilibrium_with": ["the phases into which the crystal would decompose, in its place", "solid CdSe from the Materials Project", "solid NiSe from the Materials Project"]}, "unpaired_electrons": {"+1": 3, "0": 2, "-1": 1}, "capture_of_a_carrier": {"charge_before": 1, "captures": "electron", "zero_phonon_line_eV": 1.68, "relaxation_energy_eV": 0.28, "mean_phonon_energy_meV": 20, "huang_rhys_factor": 13.8, "classical_barrier_to_nonradiative_capture_eV": 1.77, "emission_peak_if_radiative_eV": 1.4, "emission_width_at_300_K_eV": 0.29}}, "structure": {"cell": {"a": 6.057}, "sites": [["Mg", "1a", 0, 0, 0], ["Cd", "3c", 0, 0.5, 0.5], ["Se", "4e", 0.2446, 0.2446, 0.2446]], "relaxed_in": "r²SCAN+rVV10", "starting_structure": "a calculated one from the Open Quantum Materials Database"}, "ground_state": {"method": "r²SCAN+rVV10", "program": "our DFT code", "energy_above_hull_meV_per_atom": 8, "magnetic_order": "none"}, "notes_on_the_results": {"notes": ["Aligned by the mean electrostatic potential, HSE06's valence-band top lies 0.28 eV below r²SCAN+rVV10's, and its conduction-band bottom 0.21 eV above r²SCAN+rVV10's, whose gap is 1.54 eV with the supercell's settings. Unless it is said below, a deep level stays put while those edges move, so its depth changes by that edge's shift.", "At a charge of 0, with two unpaired electrons and 82% of the atoms' spin on one Ni, it has 4 Se at 2.41 Å, where Mg had 4 Se at 2.57 Å. At a charge of −1, with one unpaired electron and 91% of the atoms' spin on one Ni, it has 4 Se at 2.39 Å, where Mg had 4 Se at 2.57 Å. At a charge of +1, with three unpaired electrons and 62% of the atoms' spin on one Ni, it has 4 Se at 2.36 Å, where Mg had 4 Se at 2.57 Å.", "These energies put the crystal 8 meV per atom above its competing phases of other formulas, which is within the functional's error, so it is taken as level with them, which narrows the chemical potentials' range or fixes them.", "At a charge of +1 the defect can capture an electron from the conduction-band bottom, which frees 1.68 eV. The atoms then move, by 2.8 amu^½ Å in mass-weighted distance, and give 0.28 eV to phonons, so the emission peaks at 1.40 eV. Of that relaxation, 0.09 eV is the correction for the cell's size, mostly for the ions' polarisation beyond it. The motion and its forces are only those within the cell. By the forces that set off that motion, the phonons' mean energy is 20 meV, and so the Huang–Rhys factor is 14. That makes the band 0.18 eV wide at half its height in the cold, and 0.29 eV at 300 K. The two states' parabolas cross 1.8 eV up, which is the classical barrier to capture without light. Any error in HSE06's gap passes into these energies. Stiff modes rule the phonons' mean energy, so the Huang–Rhys factor is a lower bound. This isn't the light of a transition within Ni's own d or f shells, which wasn't calculated. In our tests in GaN, this method's emission peaks were 0.15 to 0.9 eV too low.", "With the Fermi level at the valence-band top, the formation energy is 2.33 eV at a charge of +4 and 5.70 eV at −2. By these runs those charges are never stable, and in a larger cell the defect may not keep them.", "The level (0/−1) lies inside r²SCAN's own conduction band, and would leave the gap if it moved with that edge to HSE06's. The level (0/−1) lies so near the conduction-band bottom that the charge −1 may not be stable. An electron that might trap itself beside it wasn't sought. Only the nearest neighbours are listed, so longer bonds may be left out."]}, "run_times": {"this_property": ["Our DFT code, r²SCAN single point, 2 runs (8 atoms): 5 s (54 k-points) and 8 s (256 k-points) on 4 vCPUs.", "Our DFT code, r²SCAN single point with band energies, 3 runs (8 atoms): from 3 s (54 k-points, bands at 2 k-points) to 10 s (5×5×5 k-mesh, bands at 4 k-points) on 4 vCPUs, summing to 23 s.", "Our DFT code, HSE06 single point (8 atoms, 54 k-points): 14 s on 16 vCPUs (AMD EPYC).", "Our DFT code, r²SCAN DFPT Γ-point phonons, permittivity and Born charges with their ground state (8 atoms, 5×5×5 k-mesh, further k-points of its own for the field's response): 40 s on 16 vCPUs (AMD EPYC).", "pydefect, finite-size charge corrections, 33 runs: 2 to 3 s each on 4 vCPUs (AMD EPYC), summing to 76 s.", "Its runs, timed or not, include those on the perfect crystal, and any on an element, but not those behind its hull of competing phases."]}}